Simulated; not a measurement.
{"formula": "Pb5Zr2Ti3O15", "space_group": "Pmm2", "property": "infrared spectrum", "method": {"name": "r²SCAN, from the harmonic vibrations at Γ and the Born charges", "program": "dft", "known_error": "In our tests of r²SCAN on 200 measured infrared and Raman lines of 41 crystals, half of the frequencies were within 1.6% and nine in ten within 7%, soft ones worst, but no intensity was compared with a measurement."}, "notes": ["By symmetry, the optical modes are 10A2, seen in Raman spectra alone; and 24A1 + 14B1 + 24B2, seen in both Raman and infrared spectra.", "Only a few kinds of bond are examined in naming a mode's motion, so it may also stretch others.", "The lines are at their harmonic, transverse frequencies. Stability away from Γ wasn't calculated. Intensities are areas, averaged over directions and for a mole of the formula as it's written. A relative one has the largest as 100, and is null where symmetry forbids the line. Brackets give the direction of the field that is absorbed. Only the main shares of the kinetic energy are given.", "r²SCAN can greatly overstate the polar distortion of a salt of Pb or Bi, and the frequencies and the static permittivity may then be well off.", "The values leave out spin–orbit coupling.", "The remaining notes are on the crystal's structure and ground state.", "The gap in r²SCAN is typically 20 to 30% too narrow, by our tests."], "caution": "Some of these results are doubtful; see the notes after them.", "values": {"infrared_active_lines": 62, "strongest_line_cm-1": 157, "its_intensity_km_per_mol": 5575, "total_intensity_km_per_mol": 35462, "highest_polar_longitudinal_frequency_cm-1": 818, "lines": [{"frequency_cm-1": 15, "symmetry": "B1 (∥ a)", "relative_intensity": 8, "raman_active": true, "kinetic_energy": "Pb 88%"}, {"frequency_cm-1": 35, "symmetry": "A2", "relative_intensity": null, "raman_active": true, "kinetic_energy": "Pb 92%"}, {"frequency_cm-1": 44, "symmetry": "B1 (∥ a)", "relative_intensity": 0, "raman_active": true, "kinetic_energy": "Pb 93%"}, {"frequency_cm-1": 46, "symmetry": "A1 (∥ c)", "relative_intensity": 0, "raman_active": true, "kinetic_energy": "Pb 74%"}, {"frequency_cm-1": 47, "symmetry": "B2 (∥ b)", "relative_intensity": 1, "raman_active": true, "kinetic_energy": "Pb 74%"}, {"frequency_cm-1": 52, "symmetry": "A2", "relative_intensity": null, "raman_active": true, "kinetic_energy": "Pb 98%"}, {"frequency_cm-1": 56, "symmetry": "B1 (∥ a)", "relative_intensity": 36, "raman_active": true, "kinetic_energy": "Pb 36%, O 35%, Zr 29%"}, {"frequency_cm-1": 57, "symmetry": "B2 (∥ b)", "relative_intensity": 40, "raman_active": true, "kinetic_energy": "O 44%, Pb 37%"}, {"frequency_cm-1": 68, "symmetry": "A1 (∥ c)", "relative_intensity": 0, "raman_active": true, "kinetic_energy": "Pb 93%"}, {"frequency_cm-1": 69, "symmetry": "B2 (∥ b)", "relative_intensity": 0, "raman_active": true, "kinetic_energy": "Pb 91%"}, {"frequency_cm-1": 71, "symmetry": "A1 (∥ c)", "relative_intensity": 0, "raman_active": true, "kinetic_energy": "Pb 89%"}, {"frequency_cm-1": 71, "symmetry": "B2 (∥ b)", "relative_intensity": 0, "raman_active": true, "kinetic_energy": "Pb 86%"}, {"frequency_cm-1": 94, "symmetry": "B2 (∥ b)", "relative_intensity": 0, "raman_active": true, "kinetic_energy": "Pb 85%"}, {"frequency_cm-1": 97, "symmetry": "A2", "relative_intensity": null, "raman_active": true, "kinetic_energy": "Zr 49%, O 41%"}, {"frequency_cm-1": 99, "symmetry": "A1 (∥ c)", "relative_intensity": 0, "raman_active": true, "kinetic_energy": "Pb 87%"}, {"frequency_cm-1": 106, "symmetry": "B1 (∥ a)", "relative_intensity": 6, "raman_active": true, "kinetic_energy": "O 46%, Ti 31%"}, {"frequency_cm-1": 117, "symmetry": "A2", "relative_intensity": null, "raman_active": true, "kinetic_energy": "Ti 62%, O 20%"}, {"frequency_cm-1": 118, "symmetry": "B1 (∥ a)", "relative_intensity": 0, "raman_active": true, "kinetic_energy": "Ti 83%"}, {"frequency_cm-1": 131, "symmetry": "A1 (∥ c)", "relative_intensity": 0, "raman_active": true, "kinetic_energy": "O 36%, Zr 34%, Pb 25%"}, {"frequency_cm-1": 136, "symmetry": "B2 (∥ b)", "relative_intensity": 0, "raman_active": true, "kinetic_energy": "Zr 40%, O 29%, Pb 23%"}, {"frequency_cm-1": 155, "symmetry": "B2 (∥ b)", "relative_intensity": 1, "raman_active": true, "kinetic_energy": "O 40%, Ti 23%, Zr 22%"}, {"frequency_cm-1": 157, "symmetry": "B1 (∥ a)", "relative_intensity": 100, "raman_active": true, "kinetic_energy": "Ti 49%, O 46%", "motion": "stretches Ti–O"}, {"frequency_cm-1": 160, "symmetry": "A1 (∥ c)", "relative_intensity": 14, "raman_active": true, "kinetic_energy": "O 39%, Pb 30%, Ti 19%"}, {"frequency_cm-1": 171, "symmetry": "A1 (∥ c)", "relative_intensity": 0, "raman_active": true, "kinetic_energy": "O 57%, Ti 32%"}, {"frequency_cm-1": 182, "symmetry": "B2 (∥ b)", "relative_intensity": 18, "raman_active": true, "kinetic_energy": "Zr 36%, O 35%, Ti 15%"}, {"frequency_cm-1": 184, "symmetry": "A1 (∥ c)", "relative_intensity": 2, "raman_active": true, "kinetic_energy": "Zr 36%, O 32%, Ti 19%"}, {"frequency_cm-1": 186, "symmetry": "A2", "relative_intensity": null, "raman_active": true, "kinetic_energy": "O 74%, Ti 19%", "motion": "stretches Ti–O"}, {"frequency_cm-1": 196, "symmetry": "B2 (∥ b)", "relative_intensity": 14, "raman_active": true, "kinetic_energy": "O 84%"}, {"frequency_cm-1": 198, "symmetry": "A1 (∥ c)", "relative_intensity": 1, "raman_active": true, "kinetic_energy": "O 67%, Ti 18%"}, {"frequency_cm-1": 223, "symmetry": "B2 (∥ b)", "relative_intensity": 71, "raman_active": true, "kinetic_energy": "O 53%, Ti 29%"}, {"frequency_cm-1": 225, "symmetry": "B1 (∥ a)", "relative_intensity": 4, "raman_active": true, "kinetic_energy": "O 84%", "motion": "stretches Ti–O"}, {"frequency_cm-1": 236, "symmetry": "A1 (∥ c)", "relative_intensity": 0, "raman_active": true, "kinetic_energy": "O 50%, Ti 24%, Zr 22%"}, {"frequency_cm-1": 245, "symmetry": "B1 (∥ a)", "relative_intensity": 18, "raman_active": true, "kinetic_energy": "O 67%, Zr 30%"}, {"frequency_cm-1": 246, "symmetry": "B1 (∥ a)", "relative_intensity": 0, "raman_active": true, "kinetic_energy": "O 98%"}, {"frequency_cm-1": 250, "symmetry": "B2 (∥ b)", "relative_intensity": 0, "raman_active": true, "kinetic_energy": "O 73%, Ti 22%"}, {"frequency_cm-1": 252, "symmetry": "A2", "relative_intensity": null, "raman_active": true, "kinetic_energy": "O 77%, Zr 23%"}, {"frequency_cm-1": 271, "symmetry": "B1 (∥ a)", "relative_intensity": 0, "raman_active": true, "kinetic_energy": "O 93%"}, {"frequency_cm-1": 274, "symmetry": "A2", "relative_intensity": null, "raman_active": true, "kinetic_energy": "O 94%"}, {"frequency_cm-1": 276, "symmetry": "A1 (∥ c)", "relative_intensity": 2, "raman_active": true, "kinetic_energy": "O 98%"}, {"frequency_cm-1": 286, "symmetry": "B2 (∥ b)", "relative_intensity": 0, "raman_active": true, "kinetic_energy": "O 93%"}, {"frequency_cm-1": 288, "symmetry": "A1 (∥ c)", "relative_intensity": 2, "raman_active": true, "kinetic_energy": "O 88%"}, {"frequency_cm-1": 289, "symmetry": "A1 (∥ c)", "relative_intensity": 1, "raman_active": true, "kinetic_energy": "O 97%"}, {"frequency_cm-1": 291, "symmetry": "B2 (∥ b)", "relative_intensity": 2, "raman_active": true, "kinetic_energy": "O 97%"}, {"frequency_cm-1": 294, "symmetry": "B2 (∥ b)", "relative_intensity": 0, "raman_active": true, "kinetic_energy": "O 84%"}, {"frequency_cm-1": 296, "symmetry": "B1 (∥ a)", "relative_intensity": 0, "raman_active": true, "kinetic_energy": "O 98%"}, {"frequency_cm-1": 299, "symmetry": "A1 (∥ c)", "relative_intensity": 0, "raman_active": true, "kinetic_energy": "O 97%"}, {"frequency_cm-1": 302, "symmetry": "B2 (∥ b)", "relative_intensity": 0, "raman_active": true, "kinetic_energy": "O 82%, Zr 17%"}, {"frequency_cm-1": 307, "symmetry": "A1 (∥ c)", "relative_intensity": 29, "raman_active": true, "kinetic_energy": "O 78%, Zr 20%"}, {"frequency_cm-1": 317, "symmetry": "B2 (∥ b)", "relative_intensity": 1, "raman_active": true, "kinetic_energy": "O 88%"}, {"frequency_cm-1": 327, "symmetry": "A2", "relative_intensity": null, "raman_active": true, "kinetic_energy": "O 100%"}, {"frequency_cm-1": 359, "symmetry": "A1 (∥ c)", "relative_intensity": 4, "raman_active": true, "kinetic_energy": "O 72%, Ti 27%"}, {"frequency_cm-1": 373, "symmetry": "B2 (∥ b)", "relative_intensity": 0, "raman_active": true, "kinetic_energy": "O 71%, Ti 29%"}, {"frequency_cm-1": 385, "symmetry": "A1 (∥ c)", "relative_intensity": 32, "raman_active": true, "kinetic_energy": "O 69%, Ti 29%"}, {"frequency_cm-1": 406, "symmetry": "A1 (∥ c)", "relative_intensity": 4, "raman_active": true, "kinetic_energy": "O 75%, Zr 21%"}, {"frequency_cm-1": 417, "symmetry": "B1 (∥ a)", "relative_intensity": 0, "raman_active": true, "kinetic_energy": "O 100%", "motion": "stretches Ti–O"}, {"frequency_cm-1": 432, "symmetry": "B2 (∥ b)", "relative_intensity": 5, "raman_active": true, "kinetic_energy": "O 79%, Ti 17%"}, {"frequency_cm-1": 441, "symmetry": "A2", "relative_intensity": null, "raman_active": true, "kinetic_energy": "O 100%", "motion": "stretches Ti–O"}, {"frequency_cm-1": 455, "symmetry": "B1 (∥ a)", "relative_intensity": 9, "raman_active": true, "kinetic_energy": "O 100%", "motion": "stretches Ti–O"}, {"frequency_cm-1": 468, "symmetry": "A1 (∥ c)", "relative_intensity": 0, "raman_active": true, "kinetic_energy": "O 71%, Ti 25%"}, {"frequency_cm-1": 498, "symmetry": "B2 (∥ b)", "relative_intensity": 1, "raman_active": true, "kinetic_energy": "O 58%, Ti 41%"}, {"frequency_cm-1": 523, "symmetry": "B2 (∥ b)", "relative_intensity": 69, "raman_active": true, "kinetic_energy": "O 92%", "motion": "stretches Ti–O"}, {"frequency_cm-1": 557, "symmetry": "B2 (∥ b)", "relative_intensity": 0, "raman_active": true, "kinetic_energy": "O 93%"}, {"frequency_cm-1": 568, "symmetry": "A1 (∥ c)", "relative_intensity": 23, "raman_active": true, "kinetic_energy": "O 94%"}, {"frequency_cm-1": 604, "symmetry": "A2", "relative_intensity": null, "raman_active": true, "kinetic_energy": "O 93%"}, {"frequency_cm-1": 608, "symmetry": "B1 (∥ a)", "relative_intensity": 39, "raman_active": true, "kinetic_energy": "O 93%"}, {"frequency_cm-1": 662, "symmetry": "A1 (∥ c)", "relative_intensity": 3, "raman_active": true, "kinetic_energy": "O 85%", "motion": "stretches Ti–O"}, {"frequency_cm-1": 670, "symmetry": "B2 (∥ b)", "relative_intensity": 0, "raman_active": true, "kinetic_energy": "O 81%, Ti 17%", "motion": "stretches Ti–O"}, {"frequency_cm-1": 689, "symmetry": "A1 (∥ c)", "relative_intensity": 23, "raman_active": true, "kinetic_energy": "O 80%, Ti 18%", "motion": "stretches Ti–O"}, {"frequency_cm-1": 701, "symmetry": "B2 (∥ b)", "relative_intensity": 0, "raman_active": true, "kinetic_energy": "O 93%"}, {"frequency_cm-1": 730, "symmetry": "A1 (∥ c)", "relative_intensity": 37, "raman_active": true, "kinetic_energy": "O 85%", "motion": "stretches Ti–O"}, {"frequency_cm-1": 734, "symmetry": "B2 (∥ b)", "relative_intensity": 0, "raman_active": true, "kinetic_energy": "O 87%", "motion": "stretches Ti–O"}, {"frequency_cm-1": 736, "symmetry": "A1 (∥ c)", "relative_intensity": 6, "raman_active": true, "kinetic_energy": "O 86%", "motion": "stretches Ti–O"}]}, "structure": {"cell": {"a": 3.986, "b": 19.749, "c": 4.356}, "sites": [["Pb", "1a", 0, 0, 0], ["Pb", "2g", 0, 0.2096, -0.0001], ["Pb", "2g", 0, 0.4034, -0.0016], ["Zr", "2h", 0.5, 0.1049, 0.4406], ["Ti", "1d", 0.5, 0.5, 0.447], ["Ti", "2h", 0.5, 0.3066, 0.4475], ["O", "1b", 0, 0.5, 0.3573], ["O", "1c", 0.5, 0, 0.3588], ["O", "1d", 0.5, 0.5, 0.8467], ["O", "2g", 0, 0.1051, 0.3404], ["O", "2g", 0, 0.3064, 0.3561], ["O", "2h", 0.5, 0.1039, 0.89], ["O", "2h", 0.5, 0.2108, 0.3495], ["O", "2h", 0.5, 0.3062, 0.8479], ["O", "2h", 0.5, 0.4034, 0.3455]], "relaxed_in": "r²SCAN", "starting_structure": "a calculated one from the Materials Project"}, "ground_state": {"method": "r²SCAN", "program": "dft", "energy_above_hull_meV_per_atom": 27, "magnetic_order": "none"}, "notes_on_the_results": {"notes": ["The Born charges, as means over directions and each element's atoms, are 3.52 for Pb, 5.65 for Zr, 5.28 for Ti and −2.98 for O. A line's dipole needn't follow from the mean Born charges, since their principal values run from 2.86 to 4.10 for Pb and from −4.65 to −1.77 for O.", "The polar mode at 15 cm⁻¹ is so soft that a small error in the forces would move it far.", "The lowest vibration at Γ, at 15 cm⁻¹, is too near zero to tell whether the crystal would distort.", "The stiffness against its softest strain is too small, or too uncertain, to tell whether the structure is mechanically stable."]}, "run_times": {"this_property": ["r²SCAN DFPT Γ-point phonons, permittivity and Born charges with their ground state (25 atoms, 40 k-points, further k-points of its own for the field's response): 2.0 min on 16 vCPUs (AMD EPYC).", "r²SCAN DFPT Γ-point phonons with their ground state (25 atoms, 180 k-points): 5.2 min on 16 vCPUs (AMD EPYC).", "Together these used 1.9 vCPU-hours."]}}